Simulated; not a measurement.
{"material": "amorphous SiO₂/largely crystalline HfO₂ with an oxide layer of 75% Ca and 25% Sr", "family": "dipole layers between amorphous silica and largely crystalline hafnia", "design": {"dopant": "Sr", "codopant": "Ca", "share": 75}, "added_cations_1e14_per_cm2": {"Ca": 5.44, "Sr": 1.81}, "method": "Learned potentials made this structure. NEP89 quenched the two films, and PET-MAD relaxed them, and then, with every mass set to 25 u, melted the middle of the stack at 5000 K, held it at 3200 K for 4.5 ps, cooled it to 1400 K in 9 ps and then to 100 K, and relaxed it. r²SCAN at 500 eV (PAW, Γ point, dipole correction) then relaxed it for up to 12 steps, towards 0.12 eV/Å. Atoms tagged 0 stayed where the potentials put them, and those tagged 2 moved as one body. The undoped stacks' and crystalline oxides' values were calculated beforehand in the DFT code, with the same PAW files. A threshold shift is the vacuum step of a blank, which is the same stack with a layer of HfO₂, less this stack's.", "check_against_measurements": "This method missed its check: for six elements, differences between mean shifts were 0.32 V off, where 0.25 was allowed and predicting no change gives 0.44. That supports a large change's direction, and not its size. The other quantities are unchecked. No measured shift was compared for Ca. Measured with Sr alone, in other stacks: the most negative of five caps of unknown dose (Kirsch et al., Applied Physics Letters, 2008), whose shifts were 0.25 to 0.6 V in size (Sivasubramani et al., VLSI Symposium 2007).", "limits": "There is no silicon channel, gate metal or fixed charge, and the layer was put at the interface by hand. The potentials have no explicit long-range electrostatics. PET-MAD's energies favour large dipoles more than r²SCAN's do, so it probably exaggerates differences between layers. The slab's free faces can set its gap. The melt's height is fixed by an assumed volume for each oxide, which the added thickness mostly repeats.", "note": "This is one small glass. Its step scatters from glass to glass by 0.6 to 1.2 V, depending on the layer, so only the mean of many is a prediction. A state's shares are as the DFT code divides it among the atoms, and another division would give other shares.", "zero_of_the_shifts": "The blank only adds HfO₂ to HfO₂, which should shift nothing, yet its vacuum step lies 0.26 ± 0.05 V from that of the stack with no layer, for an unknown cause. So the zero of these shifts is unsure by about that much, and those from the blank were mostly more negative than the measured ones.", "threshold_shift_of_all_cells_V": {"mean": -0.994, "standard_error": 0.088, "cells": 128, "mean_from_the_stack_with_no_layer": -0.729}, "r2SCAN": {"vacuum_step_hafnia_less_silica_eV": 0.369, "slab_gap_eV": 3.531, "highest_filled_state_shares": {"O": 0.95, "Si": 0.0, "Hf": 0.05, "Ca": 0.0, "Sr": 0.0}, "lowest_empty_state_shares": {"O": 0.59, "Si": 0.37, "Hf": 0.0, "Ca": 0.03, "Sr": 0.0}, "threshold_shift_V": -1.636, "largest_force_left_eV_per_angstrom": 0.102, "dopants": {"Ca": {"effective_coordination_number": 4.58, "oxygen_bond_angstrom": 2.339, "share_of_its_oxygens_on_Si": 0.6, "share_of_its_oxygens_on_Hf": 0.44}, "Sr": {"effective_coordination_number": 5.65, "oxygen_bond_angstrom": 2.499, "share_of_its_oxygens_on_Si": 0.5, "share_of_its_oxygens_on_Hf": 0.75}}, "Si_O_Si_bridges": 41, "oxygens_on_one_Si": 14, "O_O_bonds": 0}, "structure_from_the_learned_potentials": {"cell_angstrom": [10.5, 10.5, 29.0], "elements": "O O Si O O O O O O Si Si O Si Si Si O O O Si O O O Si O O O Si Si O O Si O O O Si O Si O O Si O O O O O Si O Si O Si Si O O Si Si Si O O O O O Si O O O O Si Si O O O O Hf O O Hf Hf O O Hf O O O Hf O O O O O O O O O Hf O O O Hf Hf O O Hf O Hf O O Hf O Hf O Hf O O O Hf O Hf Hf O O O O O Hf Hf O Hf Hf Hf Hf O O O O O O Hf O O O O Hf O O Ca Ca O Ca Ca O Sr O Ca O O Ca Sr O O O", "tags": "0111101110000010111110111110000101101110001000100110001101101110110101012112212111112221121122221122211112222121211112222211211211111122112222221111111111111111", "positions_angstrom": [[4.499, 5.243, 8.161], [2.045, 2.762, 9.845], [5.979, 2.638, 10.657], [8.424, 7.364, 13.331], [2.447, 8.115, 11.407], [5.368, 9.921, 7.991], [4.485, 2.623, 11.384], [8.953, 0.342, 10.246], [10.355, 5.947, 10.595], [0.792, 3.009, 8.812], [7.914, 2.068, 6.537], [8.447, 5.785, 8.671], [2.76, 0.124, 5.797], [0.438, 2.083, 6.027], [8.928, 6.482, 10.07], [2.792, 8.955, 5.384], [4.176, 4.598, 14.188], [9.049, 8.133, 9.81], [9.711, 8.301, 13.514], [7.765, 6.186, 11.178], [0.789, 9.634, 10.004], [0.823, 3.657, 5.642], [2.159, 7.964, 14.192], [5.898, 1.166, 9.95], [9.847, 9.184, 12.105], [7.551, 2.544, 11.105], [3.027, 3.332, 11.061], [3.788, 9.513, 8.185], [1.086, 4.467, 8.093], [6.609, 2.054, 5.532], [2.963, 7.455, 6.214], [5.902, 6.446, 13.092], [4.731, 3.863, 5.907], [3.448, 4.83, 10.478], [4.884, 5.303, 9.728], [4.02, 1.155, 5.379], [4.725, 6.085, 14.236], [1.913, 7.716, 15.766], [2.362, 9.576, 14.051], [8.201, 5.135, 7.214], [9.337, 1.757, 5.784], [6.716, 5.608, 6.645], [9.872, 2.036, 12.085], [8.079, 3.522, 7.242], [2.84, 0.066, 7.416], [6.01, 0.874, 8.407], [5.954, 4.091, 9.934], [5.057, 2.26, 6.065], [9.622, 5.495, 6.444], [9.042, 1.926, 10.745], [3.404, 0.16, 13.251], [3.342, 8.028, 7.692], [1.396, 0.926, 5.337], [5.08, 5.308, 6.632], [2.226, 9.579, 10.796], [7.51, 6.12, 12.79], [7.493, 1.018, 7.728], [2.347, 0.295, 11.896], [3.532, 7.156, 13.764], [1.676, 6.366, 6.231], [5.13, 6.784, 10.137], [5.474, 7.621, 16.759], [9.866, 2.847, 9.613], [4.261, 6.503, 5.834], [3.471, 9.716, 9.75], [7.945, 4.76, 13.469], [0.707, 5.04, 6.581], [9.728, 9.435, 10.49], [0.707, 1.94, 7.609], [2.164, 3.512, 12.392], [5.08, 1.998, 7.678], [4.776, 10.012, 12.875], [9.132, 4.709, 22.124], [5.608, 9.954, 20.007], [5.903, 2.937, 16.467], [3.881, 2.122, 23.23], [7.381, 2.123, 23.232], [3.451, 1.505, 14.115], [5.63, 6.071, 23.605], [0.603, 1.86, 16.488], [2.104, 10.485, 19.967], [1.984, 7.871, 19.318], [6.192, 8.839, 16.045], [0.245, 0.693, 19.517], [0.377, 8.845, 21.848], [9.134, 3.267, 23.654], [3.88, 8.845, 21.845], [0.454, 5.101, 17.862], [9.217, 10.006, 20.014], [3.885, 6.123, 21.646], [9.445, 2.958, 16.553], [0.724, 2.518, 18.616], [7.375, 8.844, 21.847], [9.125, 9.957, 22.131], [7.379, 6.125, 21.646], [9.126, 0.823, 23.604], [0.302, 7.71, 17.552], [0.358, 6.625, 19.415], [5.628, 9.961, 22.134], [7.385, 3.594, 21.838], [2.13, 3.264, 23.648], [2.341, 3.964, 18.385], [5.902, 1.757, 18.985], [2.597, 3.356, 14.467], [5.779, 4.924, 19.981], [0.381, 6.125, 21.645], [5.633, 4.711, 22.123], [5.629, 0.826, 23.61], [0.378, 7.368, 23.234], [7.634, 10.482, 17.581], [3.879, 7.369, 23.234], [0.673, 0.053, 17.524], [9.125, 8.513, 23.659], [2.263, 2.984, 16.507], [9.346, 3.579, 18.474], [3.623, 2.651, 19.09], [7.49, 6.045, 19.452], [0.379, 2.122, 23.228], [2.128, 6.069, 23.601], [3.883, 3.593, 21.836], [2.129, 0.822, 23.601], [0.377, 0.874, 21.645], [6.357, 7.085, 18.071], [5.481, 3.609, 18.244], [7.375, 7.369, 23.235], [7.523, 4.476, 18.067], [0.388, 6.194, 16.106], [2.128, 9.956, 22.129], [7.403, 0.435, 19.414], [2.148, 8.857, 17.589], [1.214, 4.882, 14.783], [9.232, 4.912, 20.004], [1.965, 5.103, 19.979], [0.824, 2.091, 14.575], [3.887, 0.874, 21.647], [2.129, 8.512, 23.657], [4.035, 0.713, 19.45], [8.978, 7.344, 19.334], [7.376, 0.875, 21.648], [0.381, 3.594, 21.834], [5.626, 8.516, 23.663], [2.133, 4.708, 22.123], [9.129, 6.071, 23.603], [5.632, 3.269, 23.649], [0.298, 0.484, 13.278], [4.821, 8.134, 11.784], [3.957, 4.909, 17.813], [7.545, 4.406, 15.692], [5.726, 0.554, 16.406], [0.667, 7.454, 13.599], [4.13, 6.805, 19.467], [9.645, 9.359, 14.693], [8.537, 8.564, 16.777], [9.016, 6.278, 15.876], [3.969, 7.897, 17.311], [1.91, 6.487, 9.952], [10.297, 4.331, 12.766], [5.431, 6.344, 15.672], [8.89, 1.937, 19.411], [3.588, 10.461, 17.679]]}, "structure_after_r2SCAN": {"cell_angstrom": [10.5, 10.5, 29.0], "elements": "O O Si O O O O O O Si Si O Si Si Si O O O Si O O O Si O O O Si Si O O Si O O O Si O Si O O Si O O O O O Si O Si O Si Si O O Si Si Si O O O O O Si O O O O Si Si O O O O Hf O O Hf Hf O O Hf O O O Hf O O O O O O O O O Hf O O O Hf Hf O O Hf O Hf O O Hf O Hf O Hf O O O Hf O Hf Hf O O O O O Hf Hf O Hf Hf Hf Hf O O O O O O Hf O O O O Hf O O Ca Ca O Ca Ca O Sr O Ca O O Ca Sr O O O", "tags": "0111101110000010111110111110000101101110001000100110001101101110110101012112212111112221121122221122211112222121211112222211211211111122112222221111111111111111", "positions_angstrom": [[4.499, 5.243, 8.161], [2.06, 2.784, 9.847], [6.026, 2.622, 10.661], [8.675, 7.308, 13.357], [2.576, 8.111, 11.45], [5.368, 9.921, 7.991], [4.521, 2.612, 11.355], [9.045, 0.331, 10.334], [10.429, 5.926, 10.551], [0.792, 3.009, 8.812], [7.914, 2.068, 6.537], [8.447, 5.785, 8.671], [2.76, 0.124, 5.797], [0.438, 2.083, 6.027], [8.978, 6.453, 10.086], [2.792, 8.955, 5.384], [4.362, 4.653, 14.267], [9.067, 8.121, 9.911], [9.922, 8.29, 13.587], [7.877, 6.106, 11.24], [0.854, 9.541, 10.028], [0.823, 3.657, 5.642], [2.374, 8.015, 14.262], [5.946, 1.155, 9.948], [9.998, 9.198, 12.183], [7.59, 2.523, 11.135], [3.067, 3.336, 11.059], [3.788, 9.513, 8.185], [1.086, 4.467, 8.093], [6.609, 2.054, 5.532], [2.963, 7.455, 6.214], [6.096, 6.463, 13.161], [4.731, 3.863, 5.907], [3.503, 4.83, 10.479], [4.934, 5.285, 9.722], [4.02, 1.155, 5.379], [4.939, 6.132, 14.33], [2.173, 7.769, 15.836], [2.554, 9.623, 14.082], [8.201, 5.135, 7.214], [9.337, 1.757, 5.784], [6.716, 5.608, 6.645], [9.926, 2.068, 12.162], [8.079, 3.522, 7.242], [2.84, 0.066, 7.416], [6.01, 0.874, 8.407], [5.996, 4.059, 9.901], [5.057, 2.26, 6.065], [9.622, 5.495, 6.444], [9.101, 1.925, 10.819], [3.529, 0.198, 13.2], [3.342, 8.028, 7.692], [1.396, 0.926, 5.337], [5.08, 5.308, 6.632], [2.291, 9.56, 10.832], [7.69, 6.095, 12.867], [7.493, 1.018, 7.728], [2.381, 0.302, 11.902], [3.761, 7.216, 13.836], [1.676, 6.366, 6.231], [5.221, 6.759, 10.131], [5.785, 7.642, 16.876], [9.892, 2.826, 9.645], [4.261, 6.503, 5.834], [3.489, 9.726, 9.741], [8.114, 4.748, 13.58], [0.707, 5.04, 6.581], [9.804, 9.41, 10.572], [0.707, 1.94, 7.609], [2.262, 3.539, 12.423], [5.08, 1.998, 7.678], [4.861, 10.043, 12.713], [9.509, 4.778, 22.283], [5.984, 10.013, 20.167], [6.238, 2.988, 16.618], [4.258, 2.192, 23.388], [7.758, 2.193, 23.39], [3.602, 1.56, 14.027], [6.007, 6.141, 23.763], [0.922, 1.886, 16.629], [2.471, 10.544, 20.137], [2.309, 7.928, 19.448], [6.537, 8.87, 16.212], [0.622, 0.746, 19.684], [0.754, 8.915, 22.007], [9.51, 3.336, 23.812], [4.257, 8.914, 22.004], [0.792, 5.124, 17.986], [9.6, 10.063, 20.171], [4.262, 6.193, 21.805], [9.761, 2.972, 16.715], [1.078, 2.549, 18.733], [7.752, 8.913, 22.005], [9.502, 10.027, 22.29], [7.756, 6.194, 21.805], [9.503, 0.893, 23.763], [0.638, 7.721, 17.678], [0.694, 6.656, 19.558], [6.005, 10.031, 22.293], [7.762, 3.664, 21.997], [2.507, 3.334, 23.806], [2.692, 4.0, 18.5], [6.255, 1.768, 19.073], [2.79, 3.393, 14.521], [6.126, 4.969, 20.127], [0.758, 6.195, 21.803], [6.01, 4.781, 22.282], [6.006, 0.896, 23.769], [0.754, 7.438, 23.393], [8.035, 10.511, 17.77], [4.256, 7.439, 23.393], [1.044, 0.087, 17.665], [9.502, 8.582, 23.817], [2.563, 3.042, 16.572], [9.706, 3.62, 18.636], [3.97, 2.693, 19.224], [7.835, 6.074, 19.598], [0.756, 2.191, 23.387], [2.505, 6.139, 23.759], [4.26, 3.663, 21.995], [2.506, 0.892, 23.76], [0.754, 0.944, 21.804], [6.661, 7.066, 18.173], [5.824, 3.648, 18.401], [7.752, 7.438, 23.394], [7.878, 4.499, 18.225], [0.686, 6.214, 16.238], [2.505, 10.026, 22.288], [7.782, 0.494, 19.597], [2.477, 8.888, 17.714], [1.422, 4.908, 14.839], [9.6, 4.978, 20.146], [2.325, 5.151, 20.092], [1.034, 2.104, 14.695], [4.264, 0.944, 21.806], [2.506, 8.582, 23.816], [4.395, 0.755, 19.619], [9.303, 7.383, 19.424], [7.753, 0.944, 21.806], [0.758, 3.664, 21.993], [6.003, 8.585, 23.822], [2.51, 4.778, 22.282], [9.506, 6.141, 23.761], [6.008, 3.338, 23.808], [0.403, 0.533, 13.388], [4.95, 8.078, 11.824], [4.304, 4.942, 17.931], [7.873, 4.394, 15.842], [6.115, 0.587, 16.686], [0.898, 7.489, 13.654], [4.444, 6.82, 19.604], [9.853, 9.342, 14.769], [8.867, 8.568, 16.976], [9.324, 6.299, 15.996], [4.276, 7.92, 17.418], [1.978, 6.506, 10.015], [10.449, 4.357, 12.864], [5.678, 6.413, 15.739], [9.258, 1.999, 19.602], [3.945, 10.484, 17.857]]}, "run_times": ["melt and quench of 2 cells with the learned potential PET-MAD, 64 runs (160 atoms): 1,913 to 5,039 s each on 4 vCPUs (AMD EPYC, Intel Xeon).", "r²SCAN relaxation, 128 runs (160 atoms): 140 to 830 s each on 16 vCPUs (AMD EPYC, Intel Xeon).", "HSE06 single point, 4 runs (160 atoms): 437 to 638 s each on 16 vCPUs (AMD EPYC)."]}